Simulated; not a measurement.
{"molecule": "Si(NMe2)3(OH)", "what": "How tris(dimethylamino)(hydroxy)silane ionises, takes up an electron and breaks into ions, in the gas", "formula": "C6H19N3OSi", "ligands": {"NMe2": "dimethylamido", "OH": "hydroxo"}, "about": "Each species is calculated as one molecule in vacuum, in its lowest form found. Molecules are chosen to fill series, and some have never been made.", "series": ["The ions of Si(OH)X3, in the gas", "The ions of Si(NMe2)3X, in the gas", "The ions of Si(NMe2)ₙ(OH), in the gas", "The ions of Si(NMe2)₄₋ₙ(OH)ₙ, in the gas", "Ions by the loss of X from Si(OH)X3, in the gas", "Ions by the loss of NMe2 from Si(NMe2)3X, in the gas", "Ions by the loss of NMe2 from Si(NMe2)ₙ(OH), in the gas", "Ions by the loss of OH from Si(OH)X3, in the gas", "Ions by the loss of X from Si(NMe2)3X, in the gas", "Ions by the loss of OH from Si(NMe2)ₙ(OH), in the gas"], "method": {"program": "PySCF 2.15.1, with density fitting. Our own code converges most of its orbitals, by direct minimisation, moves the atoms, and does some of its sums in a faster order.", "structures": "Relaxed in ωB97X-D3(BJ) and def2-TZVP (def2-SVP on C and H past 12 atoms), with core potentials beyond Kr, and with diffuse s and p functions for an anion. Differences of its forces gave the harmonic vibrations. Hirshfeld's charges and spins rest on spherical, spin-restricted Hartree–Fock atoms in their ground configurations, with fractional fillings.", "search": "A neutral's shapes, conformers and spins were searched with the learned potential OrbMol-v2, and then with DFT. Each ion was relaxed in its likely spins, first in def2-SVP, from the neutral's structure, from forms that the potential proposed and, with up to 8 atoms, from stretched and bent ones. NMe2⁺ also started with a hydrogen moved on to the radical's N, O or S. An ion is given in the lowest form that any start reached, even if its bonds changed. Other isomers weren't searched for, and may lie lower.", "energies": "Differences of single points on those structures, with all electrons and scalar relativity (X2C), in x2c-TZVPPall with diffuse s, p and d functions (on H, x2c-TZVPall with a diffuse s). Each electronic state is the lowest found in ωB97X-D3(BJ), and the other methods start from it. Open shells are unrestricted, and so is a singlet where that was found to lower it. The main method is ωB97M-V, whose VV10 term is added after convergence, and B2GP-PLYP is a double hybrid. Each species has the spin that is lowest in ωB97M-V, unless all three other functionals put another lower. PBE0, and r²SCAN more so, tend to spread a hole or an extra electron too widely, which makes such ions too stable. An anion counts only if it holds its electron, in ωB97M-V and at its own structure, since the energy of one that doesn't depends on the basis.", "shared_terms": "Every method's value includes the same spin–orbit shift, from two-component X2C with Boettger's screening, in a split-valence basis, with 30% exact and 70% non-collinear Slater exchange, whose spin part is scaled where a transition metal's spin would otherwise change. In tests that scaling itself lowered a state by up to 0.14 eV (2% of an ionisation energy), and which states had it isn't recorded. The shift can also miss much of a degenerate level's lowering, which matters most in small radicals of heavy metals. Adiabatic values and thresholds are for 0 K, with the same unscaled zero-point energies. Vertical ones have none. An affinity is positive where the anion lies below the neutral.", "neutrals_whose_search_was_refined_in_PBE0-D3(BJ)_in_dft": ["Si(NMe2)3(OH)", "Si(NMe2)2(OH)", "NMe2", "Si(NMe2)3", "OH"]}, "checks_against_measurements": ["On 58 measured vertical ionisation energies of main-group molecules (all closed-shell, and mostly halides, hydrides and organics), ωB97M-V is off by a mean of 0.14 eV (1.3%), which passes the limit of 3% that was set beforehand, as do its trends. It had no case like this one, so this counts as unchecked.", "On 34 measured adiabatic ionisation energies of main-group molecules (mostly small hydrides, halides and alkyls, and none of Ga, In, Sn or Zn), ωB97M-V is off by a mean of 0.16 eV (1.6%), which passes the limit of 3% that was set beforehand, as do its trends. It had no case like this one, so this counts as unchecked.", "On 16 measured thresholds of dissociative ionisation (of halomethanes, three hydrides and three carbonyls), ωB97M-V is off by a mean of 0.25 eV (2.1%), which passes the limit of 3% that was set beforehand, as do its trends. It had no case like this one, so this counts as unchecked.", "Vertical affinities and the other thresholds have no check of their own."], "check_of_the_search": "120 of these molecules, of up to 25 atoms, were drawn at random and calculated again from other starts, with twice the search. Of 63 main-group ones, 59 kept their ionisation energies and adiabatic affinity within 0.05 eV (about 0.5% of an ionisation energy), and in 1 a value changed by over 0.2 eV or only one search found the ion. Of 57 with a transition metal, 54 kept their ionisation energies and adiabatic affinity within 0.05 eV (about 0.5% of an ionisation energy), and in none a value changed by over 0.2 eV or only one search found the ion.", "check_in_a_second_code": "Psi4 1.11 repeated ωB97M-V's single points for 56 small molecules drawn at random, from its own first guess and with no search for the electronic state. Of 99 adiabatic ionisation energies and affinities, 88 agree within 0.02 eV (about 0.2% of an ionisation energy, or 1% of an affinity), and 9 differ by over 0.1 eV. In 8 of those Psi4's total energies are the higher, as they would be if it stopped in a higher state. The median difference is 0.3 meV. ", "ionisation": {"vertical_ionisation_energy": {"eV": {"ωB97M-V": 8.01, "PBE0-D3(BJ)": 7.53, "r²SCAN-D4": 7.19, "B2GP-PLYP-D3(BJ)": 7.82}, "agreement": "They agree on its sign, and span 0.82 eV (10% of ωB97M-V's).", "of_which_eV": {"spin–orbit": 0.0}}, "adiabatic_ionisation_energy": {"eV": {"ωB97M-V": 7.33, "PBE0-D3(BJ)": 7.01, "r²SCAN-D4": 6.79, "B2GP-PLYP-D3(BJ)": 7.16}, "agreement": "They agree on its sign, and span 0.54 eV (7% of ωB97M-V's).", "of_which_eV": {"zero-point": -0.02, "spin–orbit": 0.0}}, "the_ion's_relaxation_from_the_neutral's_structure_in_ωB97M-V_eV": -0.66, "the_orbital_that_is_emptied_in_ωB97M-V": {"percent_on": {"N 2p": 74, "H 1s": 18}, "rms_radius_Å": 2.2, "without_that_electron_it_is_a": "doublet"}}, "attachment": {"notes": ["At the neutral's structure, Si(NMe2)3(OH)⁻ isn't bound in these calculations, so no vertical affinity is given.", "No form of Si(NMe2)3(OH)⁻ was found that holds its electron and lies less than 1 eV above Si(NMe2)3(OH), in ωB97X-D3(BJ) and without zero-point energy."]}, "breaking": {"a_threshold_is": "The least energy that an electron has to bring, for two parts at rest in their lowest forms. An ion can appear later than that, since no barrier or rate of breaking is calculated, and attachment happens only at the molecule's resonances, which aren't calculated either. A negative threshold means that the step gives out energy. To break a bond into neutrals or an ion pair, an electron usually has to excite the molecule first, which can take several eV more than the energy given. Only the breaks that are listed were calculated, and another, such as one within a ligand or the loss of H2 or HX, may need less.", "breaks": [{"parts": [{"species": "Si(NMe2)2(OH)", "name": "bis(dimethylamido)(hydroxo)silicon", "spins": {"Si(NMe2)2(OH)": "doublet", "Si(NMe2)2(OH)⁺": "singlet", "Si(NMe2)2(OH)⁻": "singlet"}, "in_ωB97M-V_eV": {"adiabatic ionisation energy": 5.29, "adiabatic electron affinity": 1.2}}, {"species": "NMe2", "name": "dimethylaminyl radical", "spins": {"NMe2": "doublet", "NMe2⁺": "singlet", "NMe2⁻": "singlet"}, "in_ωB97M-V_eV": {"adiabatic ionisation energy, to NMe2⁺ (rearranged)": 5.76, "adiabatic electron affinity": 0.47}, "notes": ["NMe2⁺ has 1 stretched or broken C–H bond (1.97 Å) and 1 new N–H contact at a bonding distance (1.02 Å).", "In the search's def2-SVP, the lowest form with the neutral's bonds is a triplet 3.2 eV higher, which may not be a minimum."]}], "thresholds": [{"bond dissociation energy at 0 K": "Si(NMe2)3(OH) → Si(NMe2)2(OH) + NMe2", "eV": {"ωB97M-V": 4.35, "PBE0-D3(BJ)": 4.04, "r²SCAN-D4": 3.87, "B2GP-PLYP-D3(BJ)": 4.25}, "agreement": "They agree on its sign, and span 0.48 eV (11% of ωB97M-V's).", "of_which_eV": {"zero-point": -0.18, "spin–orbit": 0.0}}, {"dissociative ionisation": "e⁻ + Si(NMe2)3(OH) → Si(NMe2)2(OH)⁺ + NMe2 + 2 e⁻", "eV": {"ωB97M-V": 9.64, "PBE0-D3(BJ)": 9.53, "r²SCAN-D4": 9.4, "B2GP-PLYP-D3(BJ)": 9.58}, "agreement": "They agree on its sign, and span 0.24 eV (2% of ωB97M-V's).", "of_which_eV": {"zero-point": -0.1, "spin–orbit": 0.0}, "dissociation_energy_of_Si(NMe2)3(OH)⁺_into_these_in_ωB97M-V_eV": 2.31}, {"dissociative ionisation": "e⁻ + Si(NMe2)3(OH) → Si(NMe2)2(OH) + NMe2⁺ (rearranged) + 2 e⁻", "eV": {"ωB97M-V": 10.11, "PBE0-D3(BJ)": 9.92, "r²SCAN-D4": 9.86, "B2GP-PLYP-D3(BJ)": 9.98}, "agreement": "They agree on its sign, and span 0.25 eV (2% of ωB97M-V's).", "of_which_eV": {"zero-point": -0.03, "spin–orbit": 0.0}, "dissociation_energy_of_Si(NMe2)3(OH)⁺_into_these_in_ωB97M-V_eV": 2.78}, {"dissociative attachment": "e⁻ + Si(NMe2)3(OH) → Si(NMe2)2(OH)⁻ + NMe2", "eV": {"ωB97M-V": 3.15, "PBE0-D3(BJ)": 3.08, "r²SCAN-D4": 2.95, "B2GP-PLYP-D3(BJ)": 3.25}, "agreement": "They agree on its sign, and span 0.30 eV (10% of ωB97M-V's).", "of_which_eV": {"zero-point": -0.26, "spin–orbit": 0.0}}, {"dissociative attachment": "e⁻ + Si(NMe2)3(OH) → Si(NMe2)2(OH) + NMe2⁻", "eV": {"ωB97M-V": 3.89, "PBE0-D3(BJ)": 3.64, "r²SCAN-D4": 3.47, "B2GP-PLYP-D3(BJ)": 3.78}, "agreement": "They agree on its sign, and span 0.42 eV (11% of ωB97M-V's).", "of_which_eV": {"zero-point": -0.25, "spin–orbit": 0.0}}, {"ion pair": "e⁻ + Si(NMe2)3(OH) → Si(NMe2)2(OH)⁻ + NMe2⁺ (rearranged) + e⁻", "eV": {"ωB97M-V": 8.91, "PBE0-D3(BJ)": 8.97, "r²SCAN-D4": 8.94, "B2GP-PLYP-D3(BJ)": 8.98}, "agreement": "They agree on its sign, and span 0.07 eV (1% of ωB97M-V's).", "of_which_eV": {"zero-point": -0.11, "spin–orbit": 0.0}}]}, {"parts": [{"species": "Si(NMe2)3", "name": "tris(dimethylamido)silicon", "spins": {"Si(NMe2)3": "doublet", "Si(NMe2)3⁺": "singlet", "Si(NMe2)3⁻": "singlet"}, "in_ωB97M-V_eV": {"adiabatic ionisation energy": 4.78, "adiabatic electron affinity": 1.13}}, {"species": "OH", "name": "hydroxyl radical", "spins": {"OH": "doublet", "OH⁺": "triplet", "OH⁻": "singlet"}, "in_ωB97M-V_eV": {"adiabatic ionisation energy": 12.98, "adiabatic electron affinity": 1.7}}], "thresholds": [{"bond dissociation energy at 0 K": "Si(NMe2)3(OH) → Si(NMe2)3 + OH", "eV": {"ωB97M-V": 5.79, "PBE0-D3(BJ)": 5.47, "r²SCAN-D4": 5.44, "B2GP-PLYP-D3(BJ)": 5.68}, "agreement": "They agree on its sign, and span 0.35 eV (6% of ωB97M-V's).", "of_which_eV": {"zero-point": -0.2, "spin–orbit": 0.0}}, {"dissociative ionisation": "e⁻ + Si(NMe2)3(OH) → Si(NMe2)3⁺ + OH + 2 e⁻", "eV": {"ωB97M-V": 10.57, "PBE0-D3(BJ)": 10.46, "r²SCAN-D4": 10.46, "B2GP-PLYP-D3(BJ)": 10.48}, "agreement": "They agree on its sign, and span 0.11 eV (1% of ωB97M-V's).", "of_which_eV": {"zero-point": -0.07, "spin–orbit": 0.0}, "dissociation_energy_of_Si(NMe2)3(OH)⁺_into_these_in_ωB97M-V_eV": 3.24}, {"dissociative ionisation": "e⁻ + Si(NMe2)3(OH) → Si(NMe2)3 + OH⁺ + 2 e⁻", "eV": {"ωB97M-V": 18.77, "PBE0-D3(BJ)": 18.43, "r²SCAN-D4": 18.43, "B2GP-PLYP-D3(BJ)": 18.61}, "agreement": "They agree on its sign, and span 0.34 eV (2% of ωB97M-V's).", "of_which_eV": {"zero-point": -0.24, "spin–orbit": 0.0}, "dissociation_energy_of_Si(NMe2)3(OH)⁺_into_these_in_ωB97M-V_eV": 11.44}, {"dissociative attachment": "e⁻ + Si(NMe2)3(OH) → Si(NMe2)3⁻ + OH", "eV": {"ωB97M-V": 4.66, "PBE0-D3(BJ)": 4.58, "r²SCAN-D4": 4.57, "B2GP-PLYP-D3(BJ)": 4.75}, "agreement": "They agree on its sign, and span 0.18 eV (4% of ωB97M-V's).", "of_which_eV": {"zero-point": -0.29, "spin–orbit": 0.0}}, {"dissociative attachment": "e⁻ + Si(NMe2)3(OH) → Si(NMe2)3 + OH⁻", "eV": {"ωB97M-V": 4.09, "PBE0-D3(BJ)": 3.89, "r²SCAN-D4": 3.83, "B2GP-PLYP-D3(BJ)": 3.94}, "agreement": "They agree on its sign, and span 0.26 eV (6% of ωB97M-V's).", "of_which_eV": {"zero-point": -0.2, "spin–orbit": 0.0}}, {"ion pair": "e⁻ + Si(NMe2)3(OH) → Si(NMe2)3⁺ + OH⁻ + e⁻", "eV": {"ωB97M-V": 8.87, "PBE0-D3(BJ)": 8.88, "r²SCAN-D4": 8.84, "B2GP-PLYP-D3(BJ)": 8.74}, "agreement": "They agree on its sign, and span 0.14 eV (2% of ωB97M-V's).", "of_which_eV": {"zero-point": -0.07, "spin–orbit": 0.0}}]}], "notes": ["In ωB97M-V the lowest dissociative ionisation here is e⁻ + Si(NMe2)3(OH) → Si(NMe2)2(OH)⁺ + NMe2 + 2 e⁻, at 9.64 eV. It's the lowest in the other methods too.", "In ωB97M-V the lowest dissociative attachment here is e⁻ + Si(NMe2)3(OH) → Si(NMe2)2(OH)⁻ + NMe2, at 3.15 eV. It's the lowest in the other methods too."]}, "structures": [{"species": "Si(NMe2)3(OH)", "spin": "singlet", "in_ωB97X-D3(BJ)": {"parts": [{"part": "Si", "count": 1, "Hirshfeld_charge_e": 0.48}, {"part": "NMe2", "count": 3, "distances_Å": {"Si–N": 1.713}, "Hirshfeld_charge_e": -0.12}, {"part": "OH", "count": 1, "distances_Å": {"Si–O": 1.659}, "Hirshfeld_charge_e": -0.15}], "angles_degrees": {"N–Si–N": [106, 112, 114], "N–Si–O": [103, 109, 114]}, "zero_point_energy_eV": 7.214, "atoms_Å": "Si 0.000 0.000 0.000; C 0.020 -1.969 1.911; N -0.377 -0.621 1.551; C -0.720 0.201 2.692; H -0.792 -2.491 2.451; H 0.255 -2.551 1.008; H 0.913 -1.975 2.566; H -0.945 1.228 2.370; H 0.107 0.248 3.430; H -1.606 -0.197 3.222; C -0.553 2.565 -0.926; N -0.993 1.383 -0.214; C -2.425 1.335 0.004; H -1.008 2.640 -1.933; H 0.539 2.551 -1.046; H -0.824 3.484 -0.372; H -2.698 0.419 0.549; H -2.992 1.352 -0.949; H -2.769 2.198 0.605; C 2.342 0.339 -1.482; N 1.655 0.371 -0.208; C 2.388 1.049 0.840; H 1.742 -0.208 -2.221; H 3.318 -0.173 -1.389; H 2.539 1.357 -1.875; H 3.379 0.584 0.996; H 1.839 0.992 1.791; H 2.556 2.121 0.610; O -0.266 -1.187 -1.127; H -1.185 -1.324 -1.373"}}, {"species": "Si(NMe2)3(OH)⁺", "spin": "doublet", "⟨S²⟩_in_ωB97M-V": 0.76, "starts_relaxed": {"by the learned potential": 36, "by DFT": 2}, "in_ωB97X-D3(BJ)": {"parts": [{"part": "Si", "count": 1, "Hirshfeld_charge_e": 0.53, "Hirshfeld_spin": 0.01}, {"part": "NMe2", "count": 1, "distances_Å": {"Si–N": 1.672}, "Hirshfeld_charge_e": 0.04, "Hirshfeld_spin": 0.0}, {"part": "NMe2", "count": 2, "distances_Å": {"Si–N": 1.747}, "Hirshfeld_charge_e": 0.26, "Hirshfeld_spin": 0.5}, {"part": "OH", "count": 1, "distances_Å": {"Si–O": 1.623}, "Hirshfeld_charge_e": -0.08, "Hirshfeld_spin": 0.0}], "angles_degrees": {"N–Si–N": [96, 112], "N–Si–O": [106, 107, 121]}, "zero_point_energy_eV": 7.197, "atoms_Å": "Si 0.000 0.000 0.000; C 0.445 -0.325 -2.690; N -0.461 -0.428 -1.549; C -1.856 -0.672 -1.909; H 1.470 -0.106 -2.355; H 0.464 -1.272 -3.257; H 0.133 0.479 -3.377; H -1.959 -1.638 -2.433; H -2.241 0.120 -2.573; H -2.491 -0.700 -1.011; C 2.396 0.015 1.439; N 1.600 -0.588 0.382; C 2.043 -1.904 -0.042; H 2.392 -0.624 2.340; H 3.440 0.109 1.099; H 2.010 1.011 1.689; H 2.024 -2.615 0.803; H 3.084 -1.841 -0.401; H 1.408 -2.284 -0.852; C -0.964 -0.468 2.578; N -0.835 -0.939 1.207; C -1.092 -2.356 1.023; H -0.263 -1.006 3.241; H -0.772 0.610 2.633; H -1.987 -0.669 2.937; H -0.995 -2.633 -0.034; H -0.392 -2.963 1.625; H -2.114 -2.591 1.363; O -0.050 1.547 0.488; H -0.364 2.239 -0.101"}}], "run_times": ["ωB97X-D3(BJ) relaxations of a neutral species, with its vibrations, and its single points in four functionals and with spin–orbit coupling, and its ions at that structure, its Hartree–Fock orbitals and its dipole in small fields, in PySCF, 2 runs (28 to 30 atoms): 1,281 to 2,787 s each on 16 vCPUs (AMD EPYC, Intel Xeon).", "search over the ions' shapes, conformers and spins, with the learned potential OrbMol-v2, 4 runs (9 to 30 atoms): 78 to 278 s each on 4 vCPUs (AMD EPYC, Intel Xeon).", "ωB97X-D3(BJ) relaxations of a cation, with its vibrations, and its single points in four functionals and with spin–orbit coupling, in PySCF, 2 runs (28 to 30 atoms): 1,251 to 2,658 s each on 16 vCPUs (AMD EPYC, Intel Xeon).", "ωB97X-D3(BJ) relaxations of an anion, in PySCF (30 atoms): 1,228 s on 16 vCPUs (Intel Xeon).", "ωB97X-D3(BJ) relaxations of a neutral species, with its vibrations, and its single points in four functionals and with spin–orbit coupling, and its ions at that structure, its Hartree–Fock orbitals and its dipole in small fields, in PySCF (21 atoms): 1,911 s on 8 vCPUs (AMD EPYC).", "ωB97X-D3(BJ) relaxations of a cation, with its vibrations, and its single points in four functionals and with spin–orbit coupling, in PySCF (21 atoms): 1,072 s on 8 vCPUs (AMD EPYC).", "ωB97X-D3(BJ) relaxations of an anion, with its vibrations, and its single points in four functionals and with spin–orbit coupling, in PySCF (21 atoms): 1,101 s on 8 vCPUs (AMD EPYC).", "ωB97X-D3(BJ) relaxations of a neutral species, with its vibrations, and its single points in four functionals and with spin–orbit coupling, and its ions at that structure, its Hartree–Fock orbitals and its dipole in small fields, in PySCF, 2 runs (2 to 9 atoms): 21 to 333 s each on 4 vCPUs (AMD EPYC).", "ωB97X-D3(BJ) relaxations of a cation, with its vibrations, and its single points in four functionals and with spin–orbit coupling, in PySCF, 2 runs (2 to 9 atoms): 16 to 185 s each on 4 vCPUs (AMD EPYC, Intel Xeon).", "ωB97X-D3(BJ) relaxations of an anion, with its vibrations, and its single points in four functionals and with spin–orbit coupling, in PySCF, 2 runs (2 to 9 atoms): 16 to 236 s each on 4 vCPUs (AMD EPYC).", "ωB97X-D3(BJ) relaxations of an anion, with its vibrations, and its single points in four functionals and with spin–orbit coupling, in PySCF (28 atoms): 1,355 s on 16 vCPUs (AMD EPYC)."]}